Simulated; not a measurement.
{"material": "BaGeO₃/SrHf₀.₂₅Ge₀.₇₅O₃ on SrHf₀.₂₅Ge₀.₇₅O₃(001)", "family": "junctions of perovskite oxides", "design": {"substrate": "SrHf0.25Ge0.75O3", "face": "001", "first": "BaGeO3", "second": "SrHf0.25Ge0.75O3"}, "method": "PAW at 520 eV. Each layer is relaxed in r²SCAN as a strained bulk crystal. Its band edges are those of a dielectric-dependent hybrid, which is PBE0 with its share of exact exchange set once to the inverse of the layer's electronic permittivity in r²SCAN. r²SCAN adds the shifts from a finer k-mesh and from spin–orbit coupling. The potentials at the atoms of an r²SCAN superlattice line up the two layers, whose middles are held while the interfaces relax, and the barriers are the mean of its two interfaces'.", "check_against_measurements": {"summary": "The barrier for holes was compared with five measured junctions (Schafranek et al., 2011; Treske et al., 2015; Baniecki et al., 2017; Kim et al., 2019; Hoffmann et al., 2026), which are too few for a verdict. Two of the five are photoemission values that their authors think 0.3 and 0.4 eV too small, and two more junctions were left out since laboratories disagree. Its mean error was 0.58 eV in a value, more than the measured values' mean size of 0.34 eV, and 0.43 eV in a change between two junctions, which beats predicting no change (0.73 eV) only through one of the five. Two barriers calculated as 1.1 eV were measured as 0.16 and 0.30 eV, and one calculated as −0.54 eV as 0.15 eV. HSE06, which hadn't been chosen beforehand, did better on the same five, with 0.37 eV in a value and 0.16 eV in a change. The barrier for electrons did worse than predicting no change, with a mean error of 1.2 eV on six junctions, whose values were derived from valence offsets and gaps, or from tunnelling fits that their authors call underestimates (Kim et al., 2017 and 2019; Cho et al., 2021). Alloys and the gaps are unchecked.", "properties": {"barrier for holes": {"bar": "missed, with too few cases, an error in a change of 0.43 eV, against a bar of 0.35 and 0.73 for predicting no change, and an error in a value of 0.58 eV, against a bar of 0.17", "least_change_taken_as_resolved": "0.75 eV"}}, "failed": {"barrier for electrons": "an error in a change of 0.83 eV, against a bar of 0.13 and 0.27 for predicting no change"}}, "no_result": "A layer has next to no gap in r²SCAN, so it has no permittivity to set the hybrid by.", "run_times": ["r²SCAN relaxation of a strained layer in the DFT code, 4 runs (20 atoms): 46 to 75 s each on 16 vCPUs (AMD EPYC, Intel Xeon).", "r²SCAN bands and permittivity of a strained layer in the DFT code, with no result: 16 s on 16 vCPUs (Intel Xeon).", "r²SCAN bands and permittivity of a strained layer in the DFT code (20 atoms): 104 s on 16 vCPUs (AMD EPYC).", "r²SCAN relaxation of the superlattice (120 atoms): 261 s on 16 vCPUs (Intel Xeon)."]}